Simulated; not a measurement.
{"formula": "CuAg5", "space_group": "P4/mmm", "property": "Bader charges", "method": {"name": "r²SCAN, with Bader's analysis of the density", "program": "our DFT code", "known_error": "In our tests on over 100 crystals, our DFT code's and VASP's mean charges of an element differed by 0.01 e in the median, and by about 0.3 e at most, in perchlorates, where our DFT code's match a calculation with all the electrons."}, "notes": ["Sites are numbered by element in the order of the structure's list, and are given only where an element's atoms differ by 0.05 e or more.", "A Bader charge is not an oxidation state: in a salt it's usually smaller, and in an alloy it also counts how the atoms share the space.", "Our own script averages the atoms' charges, and gives any maximum of the density on a bond between two like atoms of a non-metal or metalloid to those atoms.", "Electrons between the atoms, as in an electride, count as an atom's unless the density has a maximum there."], "values": {"mean_charges_e": {"Cu": 0.12, "Ag": -0.02}, "charges_of_unlike_sites_e": {"Ag1": 0.0, "Ag2": 0.0, "Ag3": -0.06}, "mean_basin_volumes_Å3": {"Cu": 12.6, "Ag": 17.1}}, "structure": {"cell": {"a": 2.873, "c": 11.868}, "sites": [["Cu", "1a", 0, 0, 0], ["Ag", "1d", 0.5, 0.5, 0.5], ["Ag", "2g", 0, 0, 0.3243], ["Ag", "2h", 0.5, 0.5, 0.1481]], "relaxed_in": "r²SCAN", "starting_structure": "a calculated one from the Open Quantum Materials Database"}, "ground_state": {"method": "r²SCAN", "program": "our DFT code", "energy_above_hull_meV_per_atom": 44, "magnetic_order": "none"}, "run_times": {"this_property": ["Our DFT code, r²SCAN single point with Bader charges (6 atoms, 864 k-points): 20 s on 4 vCPUs (AMD EPYC)."]}}